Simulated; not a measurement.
{"formula": "Fr2CaAt4", "space_group": "I4/mmm", "property": "refractive index and optical absorption", "method": {"name": "r²SCAN+rVV10 by independent particles, moved to HSE06's gap, without excitons, local fields, phonons or spin–orbit coupling", "program": "dft", "known_error": "In our tests on 54 crystals with direct gaps over 1.2 eV, it missed the refractive index measured below the gap by 3% on average, while Abbe numbers were about a quarter too high, and absorption near the edge was often only half the measured."}, "notes": ["The onsets rest on HSE06's gap, which is too narrow in such halides, and leave out excitons, which lower a real edge and so take back part of that error. In our tests on five, that gap lay from 1.5 eV under the measured edge of absorption to 0.3 above it.", "The remaining notes are on the crystal's structure and ground state.", "Nearly all the compounds of At and Fr from which the hull is built are copies of like elements' compounds, so a missing competing phase is likelier than usual.", "Spin–orbit coupling, left out unless a result names it, is strong in At. In our r²SCAN tests it raised four astatides' formation energies by 0.2 eV per At atom, lowered KAtF₄'s by as much, and narrowed the astatides' gaps by up to 0.9 eV.", "The gap in r²SCAN+rVV10 is typically 20 to 30% too narrow, by our tests.", "With spin–orbit coupling a gap in r²SCAN+rVV10 is usually too narrow, so it needn't be nearer the real one than the gap without."], "caution": "Some of these results are doubtful; see the notes after them.", "values": {"refractive_index_at_long_wavelengths": 1.91, "electronic_permittivity": 3.64, "refractive_index_at_589_nm": 1.98, "birefringence_at_long_wavelengths": 0.007, "birefringence_at_589_nm": 0.006, "abbe_number": 18, "onset_of_direct_absorption_at_1_per_μm_eV": 3.81, "onset_above_band_gap_eV": 0.15, "onset_of_direct_absorption_at_10_per_μm_eV": 4.64, "direct_absorption_at_589_nm_per_μm": 0, "efficiency_of_an_ideal_solar_cell_0.5_μm_thick_by_direct_absorption_percent": 0.2}, "structure": {"cell": {"a": 6.226, "c": 19.771}, "sites": [["Fr", "4e", 0, 0, 0.3604], ["Ca", "2a", 0, 0, 0], ["At", "4c", 0, 0.5, 0], ["At", "4e", 0, 0, 0.1624]], "relaxed_in": "r²SCAN+rVV10", "starting_structure": "a guess, made by putting other elements into another crystal's structure, with its cell estimated from like compounds, by learned potentials and a fit to DFT's volumes"}, "ground_state": {"method": "r²SCAN+rVV10", "program": "dft", "energy_above_hull_meV_per_atom": 33, "magnetic_order": "none"}, "notes_on_the_results": {"notes": ["Every transition is moved up by 0.35 eV, which makes the least direct gap 3.78 eV, as in HSE06. The band gap in HSE06 is 3.66 eV, and without phonons nothing is absorbed between the two.", "The transition across r²SCAN+rVV10's least direct gap, at Γ, is allowed: its Kane energy 2|p|²/m is 8.58 eV, as a mean over polarisations (8.3 across c and 9.1 along c). That is summed over the 3 transitions within about 0.03 eV of the lowest.", "The polarisations' onsets lie close together: their spread, from where one reaches 1 per μm to where all do, is 0.03 eV.", "Up to 11 eV, the mean ε₂, smoothed by 0.1 eV, has peaks of 5.6 at 5.2 eV and 5.6 at 7.3 eV.", "Spin–orbit coupling, which is left out, narrows the least direct gap by 0.95 eV, and may move the onsets by as much. A solar cell's efficiency could be far from this one."]}, "run_times": {"this_property": ["HSE06 single point with band energies (7 atoms, 3×3×3 k-mesh, bands at 5 k-points): 26 s on 32 vCPUs (Intel Xeon).", "r²SCAN+rVV10 single point with independent-particle optics, 2 runs (7 atoms, 75 k-points): 56 s (1 k-point for the optics, 28 empty bands) and 7.1 min (67 empty bands, k·p interpolation between the k-points) on 4 vCPUs (Intel Xeon).", "Together these used 46 vCPU-minutes."]}}